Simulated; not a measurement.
{"material": "amorphous Hf₆₃La₃₇ oxide", "nominal_atomic_percent": {"Hf": 22.38, "La": 13.14, "O": 64.48}, "how_its_cells_were_made": "The learned potential PET-MAD-S 1.6 cooled 6 melts of about 101 atoms (starting temperature 4300 to 4500 K) at 96 to 99 K/ps, with its pressure corrected to DFT's, to 45% of their starting temperature, and then to 300 K in a few ps. VASP, in r²SCAN+rVV10 without spin, then relaxed each glass's atoms and volume at 0 K. Springs kept the hot anions from pairing. So fast a quench leaves more disorder than a real glass has, and the composition may really crystallise or unmix.", "cell": "Number 6 of 6. One cell's values scatter about the glass's.", "atoms_in_the_cell": {"Hf": 23, "La": 14, "O": 67}, "structure": {"method": "A learned potential's quench, last relaxed in r²SCAN+rVV10 by our DFT code.", "cubic_cell_side_angstrom": 11.294, "positions_angstrom": {"Hf": [[6.54, 1.33, 7.94], [1.85, 2.15, 3.18], [10.0, 9.65, 10.95], [9.91, 3.21, 3.7], [5.18, 2.3, 0.02], [0.41, 6.43, 2.7], [9.23, 1.23, 0.37], [9.42, 10.1, 7.71], [7.05, 2.36, 2.99], [1.61, 7.91, 0.13], [7.17, 7.89, 8.97], [0.65, 7.79, 5.89], [10.93, 3.81, 0.54], [1.46, 9.87, 8.79], [4.32, 3.96, 3.13], [2.75, 4.51, 0.02], [8.69, 6.98, 1.0], [7.86, 11.25, 5.12], [3.79, 7.12, 4.56], [9.43, 5.58, 6.58], [4.38, 10.2, 10.28], [1.68, 1.06, 0.14], [4.61, 1.14, 4.9]], "La": [[2.77, 9.83, 2.81], [10.27, 9.57, 3.18], [10.73, 6.34, 9.4], [3.19, 6.61, 8.36], [1.41, 4.13, 5.94], [0.76, 0.2, 5.91], [7.51, 7.31, 4.37], [6.65, 10.3, 1.73], [10.2, 2.15, 8.53], [3.03, 1.86, 8.21], [4.7, 9.58, 6.83], [7.64, 4.44, 9.74], [5.68, 4.43, 6.49], [5.12, 6.92, 0.65]], "O": [[4.92, 2.13, 6.89], [10.62, 7.73, 0.11], [8.16, 3.96, 3.12], [9.68, 10.42, 5.65], [6.51, 2.1, 9.92], [9.81, 7.21, 2.77], [8.62, 1.58, 4.25], [3.29, 9.04, 0.45], [1.64, 0.42, 2.03], [9.85, 4.41, 8.23], [2.41, 4.0, 3.75], [2.57, 0.08, 9.9], [8.42, 6.44, 8.26], [3.45, 9.06, 8.85], [9.96, 7.3, 5.53], [3.93, 10.55, 4.71], [5.72, 2.98, 4.45], [0.73, 9.95, 10.8], [5.75, 3.26, 1.69], [7.26, 3.23, 7.72], [0.9, 9.45, 4.55], [8.45, 8.99, 0.87], [10.98, 4.56, 2.58], [4.15, 7.94, 2.82], [3.33, 4.51, 7.28], [6.13, 0.16, 6.14], [1.27, 7.83, 9.4], [4.7, 5.41, 4.48], [0.15, 9.07, 7.32], [5.57, 6.96, 8.26], [0.51, 6.13, 7.11], [1.56, 6.57, 4.33], [7.01, 6.97, 2.14], [3.18, 2.39, 10.75], [6.28, 0.49, 3.62], [0.93, 2.34, 7.38], [10.32, 4.23, 5.39], [2.47, 10.95, 7.31], [5.15, 0.04, 8.75], [3.11, 6.48, 10.7], [0.92, 4.4, 10.27], [0.01, 1.73, 10.76], [8.41, 0.63, 7.34], [2.8, 7.84, 6.25], [0.2, 1.97, 4.29], [5.43, 7.9, 5.33], [1.27, 5.96, 0.98], [9.22, 2.99, 10.64], [9.34, 8.71, 9.24], [11.09, 11.23, 8.27], [7.45, 9.28, 7.49], [10.09, 10.94, 1.3], [7.91, 9.7, 3.78], [10.14, 2.36, 1.8], [1.0, 8.37, 2.08], [3.87, 1.88, 2.97], [1.59, 3.02, 1.26], [4.85, 0.26, 0.49], [7.67, 5.49, 5.73], [3.79, 5.15, 1.66], [9.61, 5.33, 0.16], [7.31, 6.64, 10.75], [2.65, 1.69, 5.21], [5.98, 8.99, 10.52], [7.45, 1.17, 1.3], [9.06, 11.28, 10.06], [4.78, 4.29, 10.61]]}}, "density": {"method": "The volume that VASP's r²SCAN+rVV10 gave after the learned potential's quench.", "known_error": "It was 4% from the measured density (root mean square) in 45 oxide glasses and dense films.", "g_per_cm3": 8.21}, "thermal_conductivity": {"method": "Calculated by the harmonic theory of Allen and Feldman, in r²SCAN+rVV10 without spin, by our plane-wave PAW DFT code. That relaxed the cell's atoms again at its volume, to 0.003 eV/Å, and found its force constants by perturbation theory, at 500 eV and Γ. They were interpolated to 4×4×4 wavevectors, with the long-ranged forces of the Born charges. A mode's diffusivity sums its couplings to the others by the heat flux, and we gave that sum's delta function a Gaussian's standard deviation of 0.95 meV, which is four spacings of the lower half of the modes. The modes have Bose–Einstein statistics, and the structure is frozen at every temperature. Anharmonicity, the long free paths of sound waves, any electrons' heat and a film's interfaces are left out.", "known_error": "It usually reads low, and it failed its check on films. For about 55 bulk oxide glasses at room temperature, it gave a median 0.8 of the measured value, and 0.65 to 1.1 for eight in ten. About a quarter of those were measured as diffusivities, which we multiplied by our own heat capacities. For 19 oxide and nitride films the median was 0.8 too, but that range was 0.5 to 1.6, and it predicted the changes between one laboratory's films no better than assuming none. In–Zn and In–Ga–Zn oxides read 0.45 to 0.75, and no oxide of Hf or Zr could be checked. Other temperatures are nearly unchecked, and the cold values can be much lower still, as Si₃N₄'s was at 100 K.", "cautions": ["Some of these results are doubtful; see the notes after them."], "at_300_k_w_per_m_k": 0.786, "along_x_y_and_z_at_300_k_w_per_m_k": [0.791, 0.805, 0.761], "by_temperature_w_per_m_k": {"100 K": 0.421, "150 K": 0.563, "200 K": 0.665, "250 K": 0.736, "300 K": 0.786, "400 K": 0.846, "500 K": 0.878, "600 K": 0.897}, "notes_on_the_results": {"cautions": ["In this cell, some interpolated modes away from Γ are imaginary, and are left out."]}}, "dielectric_response": {"method": "Perturbation theory in r²SCAN+rVV10 by our DFT code, on a shifted 2×2×2 mesh, with the ions' part from the harmonic modes at Γ. One soft mode can dominate that part in a cell.", "known_error": "These weren't themselves checked against measurements. In 356 oxide cells both constants were a median 2% above those of a method in VASP, whose static constant erred by about 25% against measured oxides. That one was 1.6 to 1.8 times too high for five of nine films with much La or Zr, and only 0.4 to 0.6 of the four highest measured constants, those of Nb₂O₅, SrTa₂O₆, LaLuO₃ and a bismuth borate.", "electronic_dielectric_constant": 4.33, "static_dielectric_constant": 24.5, "mean_born_charges_e": {"Hf": 4.84, "La": 4.26, "O": -2.55}}, "run_times": ["r²SCAN+rVV10 relaxation, perturbation theory with a field and Allen–Feldman sums in our DFT code (104 atoms): 944 s on 16 vCPUs (AMD EPYC)."]}